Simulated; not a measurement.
{"material": "amorphous Sb₂₅Se₇₅", "family": "selector and phase-change alloys", "design": {"base": "Se", "second": "Sb", "second_percent": 25, "third": null, "third_percent": 0, "fourth": null, "fourth_percent": 0}, "nominal_atomic_percent": {"Sb": 25.0, "Se": 75.0}, "method": "One cell of this glass, which learned potentials quenched from the melt and DFT then relaxed. One cell's values scatter about the glass's. The melts were cooled under a load, which was chosen to bring six trial glasses near their measured densities. So fast a quench leaves more disorder than a real glass has, and the composition may really crystallise or unmix. VASP then calculated the cells in r²SCAN+rVV10 at one k-point, without spin. A cell counts as relaxed if no force is over 0.15 eV/Å. A learned potential proposes how the ions follow a strain or a field, and directions in which it slides are pinned. That can leave one cell's modulus a fifth too high. The moduli are Voigt's averages, an upper bound. Neighbours are counted within 0.4 Å of the sum of their covalent radii but not across four-membered rings, and their means are over the atoms. The mean bond length averages each kind of bond's median. The formation energy is from the elements' crystals and molecules, whose runs had their own cutoff and k-meshes, with no correction. The electrons' responses are plain r²SCAN's. The spectrum is of independent electrons on a finer mesh, with the empty bands raised by HSE06's shift. Tauc's line is fitted where α is 100,000 to 400,000 per cm. The index is at 1550 nm, from that spectrum alone. The index leaves out the defects' absorption, below the Tauc gap or under 0.25 eV in r²SCAN. A nearly gapless cell's index can be a fifth from the others'.", "check_against_measurements": {"summary": "Against measurements on chalcogenide films and glasses, this method's mean error, and its root-mean-square error in a change, were: density 3% low and 4% (32 cases, and 1 with no value); Young's modulus 14% low and 20% (32 cases); index 7% high and 11% (18 cases); dielectric constant κ 4% high and 24% (8 cases, and 2 with no value); Tauc gap 22% low and 29% (27 cases). Over amorphous materials of all sorts, they were 1% high and 2% for 50 bond lengths, and 1% high and 13% for 53 coordination numbers. Between like materials the Tauc gap did no better than predicting no change. There were too few cases to judge dielectric constant κ. No formation energy or thermal conductivity was compared.", "properties": {"density": {"bar": "met", "least_change_taken_as_resolved": "10%"}, "Young's modulus": {"bar": "missed, with an error in a change of 20%, against a bar of 13% and 44% for predicting no change", "least_change_taken_as_resolved": "22%"}, "refractive index": {"bar": "missed, with an error in a change of 11%, against a bar of 3.5% and 22% for predicting no change", "least_change_taken_as_resolved": "13%"}, "mean bond length": {"bar": "missed, with an error in a change of 2.7% among films, against a bar of 2% and 22% for predicting no change", "least_change_taken_as_resolved": "4%"}, "mean coordination number": {"bar": "missed, with an error in a change of 13% (15% among films), against a bar of 10% and 69% for predicting no change", "least_change_taken_as_resolved": "17%"}}, "failed": {"Tauc gap, between like materials": "an error in a change of 29%, against a bar of 9% and 24% for predicting no change"}}, "atoms_in_the_cell": {"Sb": 24, "Se": 73}, "density_g_per_cm3": 4.951, "youngs_modulus_gpa": 19.056, "mean_bond_length_angstrom": 2.579, "formation_energy_ev_per_atom": -0.071, "bulk_modulus_gpa": 17.031, "shear_modulus_gpa": 7.254, "failures": [], "structure_from_the_learned_potential": {"cubic_cell_side_angstrom": 14.137, "positions_angstrom": {"Sb": [[4.22, 1.629, 7.957], [9.728, 2.805, 7.401], [11.347, 1.466, 0.528], [13.881, 2.32, 7.704], [9.248, 8.037, 4.576], [3.871, 4.256, 1.172], [5.314, 8.067, 3.848], [2.348, 10.722, 3.852], [9.847, 11.507, 12.989], [1.836, 13.595, 6.183], [1.898, 7.186, 2.122], [8.075, 8.335, 13.799], [11.416, 2.209, 10.792], [4.905, 9.156, 11.49], [7.406, 11.169, 5.911], [11.356, 9.361, 10.234], [13.46, 5.549, 0.56], [6.901, 0.853, 5.074], [10.028, 13.624, 4.107], [1.056, 1.958, 13.729], [12.1, 5.617, 8.543], [4.349, 13.155, 13.948], [13.149, 8.296, 6.076], [13.72, 13.469, 2.8]], "Se": [[5.738, 9.83, 13.963], [9.282, 0.616, 11.489], [9.722, 5.527, 13.306], [4.811, 4.838, 8.591], [6.476, 11.296, 8.718], [12.206, 10.934, 12.078], [1.285, 4.561, 13.261], [1.632, 1.15, 9.538], [9.095, 1.937, 3.991], [8.488, 5.191, 7.02], [8.535, 13.607, 6.574], [7.013, 8.328, 6.137], [4.598, 1.156, 12.479], [8.606, 9.646, 11.543], [4.979, 10.701, 3.586], [0.895, 13.067, 9.388], [2.803, 8.074, 12.521], [0.565, 11.24, 0.345], [2.515, 10.345, 1.161], [1.583, 4.049, 6.527], [8.342, 4.515, 0.783], [4.387, 7.276, 1.321], [13.636, 2.23, 1.686], [7.539, 7.774, 2.477], [7.966, 0.75, 14.116], [4.32, 13.353, 7.037], [7.121, 2.876, 13.682], [7.75, 12.554, 2.754], [11.938, 3.995, 6.454], [5.742, 0.218, 10.561], [2.157, 8.103, 4.514], [12.414, 0.323, 12.639], [6.433, 6.926, 11.208], [3.566, 4.583, 10.555], [10.776, 7.829, 7.036], [9.625, 9.93, 0.903], [8.484, 10.215, 8.179], [11.744, 4.302, 13.136], [5.254, 5.171, 12.134], [3.539, 11.91, 11.68], [11.501, 7.728, 2.719], [8.13, 5.162, 4.734], [2.439, 13.466, 3.645], [9.642, 10.623, 4.5], [2.604, 9.467, 9.011], [13.556, 10.799, 3.608], [12.739, 0.212, 4.997], [12.166, 7.098, 11.329], [13.432, 7.747, 13.257], [11.205, 13.174, 1.561], [3.102, 1.693, 1.201], [5.746, 5.019, 4.55], [2.221, 4.768, 3.072], [12.009, 11.505, 7.485], [3.753, 6.473, 7.279], [6.571, 2.504, 7.027], [6.451, 0.151, 1.833], [11.657, 0.775, 8.682], [6.486, 11.914, 13.011], [1.752, 7.81, 10.363], [12.892, 6.486, 4.118], [0.224, 6.589, 7.607], [13.731, 3.859, 9.807], [4.613, 8.561, 7.94], [1.596, 10.977, 6.323], [5.872, 3.48, 2.791], [9.613, 4.076, 9.67], [7.552, 1.679, 10.27], [13.473, 10.109, 8.753], [10.182, 11.971, 8.83], [13.081, 9.744, 1.551], [1.201, 12.197, 11.551], [2.969, 2.321, 5.728]]}}, "structure_relaxed_by_dft": {"cubic_cell_side_angstrom": 14.283, "positions_angstrom": {"Sb": [[4.126, 1.705, 8.06], [9.869, 2.692, 7.624], [11.516, 1.658, 0.628], [14.029, 2.301, 7.793], [9.222, 8.086, 4.615], [4.041, 4.306, 1.2], [5.348, 8.17, 3.807], [2.248, 10.814, 3.879], [10.101, 11.626, 13.012], [1.829, 13.568, 6.434], [2.014, 7.338, 1.871], [8.104, 8.601, 13.899], [11.5, 2.356, 10.963], [4.984, 9.77, 11.004], [7.381, 11.432, 5.717], [11.462, 9.264, 10.295], [13.821, 5.587, 0.547], [6.947, 0.819, 5.336], [10.262, 13.773, 4.215], [1.157, 1.852, 14.093], [12.243, 5.661, 8.629], [4.858, 13.538, 0.358], [13.102, 8.233, 5.937], [13.869, 13.69, 2.749]], "Se": [[5.837, 10.133, 13.777], [9.236, 0.604, 11.588], [10.018, 5.567, 13.408], [5.039, 5.081, 8.721], [6.394, 11.366, 9.248], [12.423, 10.908, 12.036], [1.346, 4.383, 13.339], [1.611, 1.034, 9.758], [9.19, 1.866, 4.249], [8.618, 5.203, 7.098], [8.41, 13.599, 6.881], [6.911, 8.342, 6.075], [4.673, 1.181, 12.806], [8.799, 9.808, 11.639], [4.875, 10.757, 3.478], [0.829, 13.118, 9.426], [3.078, 7.922, 12.49], [0.439, 11.169, 0.221], [2.482, 10.591, 1.177], [1.507, 3.964, 6.603], [8.68, 4.527, 0.742], [4.505, 7.322, 1.16], [13.842, 2.353, 1.832], [7.585, 7.954, 2.487], [8.355, 0.851, 13.926], [4.29, 13.502, 7.321], [7.36, 2.974, 13.818], [7.77, 12.651, 2.959], [12.031, 3.934, 6.608], [5.65, 0.298, 10.803], [1.957, 8.197, 4.288], [12.567, 0.431, 12.937], [6.699, 7.085, 10.999], [3.849, 4.669, 10.621], [10.759, 7.864, 7.024], [9.69, 10.181, 0.856], [8.167, 10.186, 8.236], [12.029, 4.328, 13.338], [5.102, 6.144, 12.238], [3.736, 12.066, 11.736], [11.313, 7.775, 2.856], [8.364, 5.19, 4.828], [2.323, 13.532, 3.827], [9.645, 10.665, 4.658], [2.698, 9.516, 9.154], [13.663, 11.048, 3.622], [12.864, 0.307, 4.931], [12.567, 7.078, 11.371], [13.777, 7.741, 13.317], [11.224, 13.479, 1.723], [3.214, 1.707, 1.455], [5.978, 5.079, 4.628], [2.32, 4.942, 2.99], [11.875, 11.747, 7.697], [3.701, 6.478, 7.329], [6.561, 2.553, 7.18], [6.613, 0.271, 2.086], [11.554, 0.781, 8.944], [6.807, 12.262, 13.349], [1.948, 7.719, 10.467], [12.612, 6.304, 4.135], [0.138, 6.673, 7.564], [13.806, 3.836, 9.907], [4.568, 8.594, 7.722], [1.764, 10.928, 6.421], [6.014, 3.556, 2.868], [9.676, 4.096, 9.8], [7.522, 1.694, 10.395], [13.382, 10.099, 8.518], [10.051, 11.71, 9.115], [13.257, 9.874, 1.606], [1.435, 11.953, 11.411], [2.88, 2.203, 5.779]]}}, "run_times": ["melt and quench on a learned NEP in LAMMPS, and an anneal on PET-MAD-S 1.6, 6 runs (97 to 103 atoms): 1,225 to 1,747 s each on 4 vCPUs (AMD EPYC).", "r²SCAN+rVV10 relaxation in VASP, 6 runs (97 to 103 atoms): 553 to 1,693 s each on 16 vCPUs (AMD EPYC, Intel Xeon).", "r²SCAN response to a field in VASP, with no result, 3 runs: 88 to 119 s each on 16 vCPUs (AMD EPYC).", "r²SCAN+rVV10 elastic constants in VASP, 6 runs (97 to 103 atoms): 616 to 1,441 s each on 16 vCPUs (AMD EPYC, Intel Xeon).", "HSE06 levels in VASP, 4 runs (97 to 103 atoms): 156 to 337 s each on 16 vCPUs (AMD EPYC, Intel Xeon).", "r²SCAN optical spectrum in VASP, 4 runs (97 to 103 atoms): 353 to 816 s each on 16 vCPUs (AMD EPYC, Intel Xeon).", "r²SCAN response to a field in VASP (103 atoms): 2,500 s on 16 vCPUs (AMD EPYC).", "r²SCAN+rVV10 force constants in VASP (103 atoms): 485 s on 16 vCPUs (AMD EPYC)."]}